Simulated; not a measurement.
{"formula": "CdCN2", "space_group": "R-3m", "property": "relaxed structure and formation energy", "method": {"name": "r²SCAN", "program": "dft", "known_error": "On compounds other than oxides and halides in our tests, it missed measured formation enthalpies by 0.06 eV per atom and volumes by 1.6% on average. Its competing phases and elements may have used one too. Put on one zero, their energies agreed within 0.13 meV per atom in nine of ten, but about one magnetic run in fifty ended in another state."}, "notes": ["A learned potential took the relaxation's first steps, and DFT finished it. No distortion of lower symmetry was looked for, except any that an order of spins or orbitals brings, so the crystal may be unstable against one.", "The hull is built from a list of measured and predicted phases of these elements, in the same method. Most of those were relaxed by a learned potential and then loosely by DFT, which in a few left the potential's cell as it was.", "The formation energy is relative to hcp Cd, graphite and N₂ molecules.", "The gap in r²SCAN is typically 20 to 30% too narrow, by our tests."], "values": {"formation_energy_eV_per_atom": -0.021, "energy_above_hull_meV_per_atom": 0, "cohesive_energy_eV_per_atom": 4.59, "band_gap_eV": 2.78, "gap_is_direct": true, "least_direct_gap_eV": 2.78, "density_g_per_cm3": 4.79, "volume_Å3_per_atom": 13.21, "magnetic_order": "none", "dimensions_of_bonding": 3, "is_polar": false, "nearest_neighbours_Å": {"C–N": 1.23, "Cd–N": 2.37}, "neighbours": {"Cd": "6 N at 2.37 Å [CdN₆ octahedron, angles 83 to 97°]", "C": "2 N at 1.23 Å (180° apart)", "N": "1 C at 1.23 Å and 3 Cd at 2.37 Å"}, "shortest_distances_of_other_pairs_Å": {"Cd–Cd": 3.55}, "lowest_mixture_of_other_formulas": [{"formula": "N2", "space_group": "Pa-3", "share_of_atoms": 0.5, "formation_energy_eV_per_atom": -0.016, "structure_is_from": "the Materials Project"}, {"formula": "C", "share_of_atoms": 0.25}, {"formula": "Cd", "share_of_atoms": 0.25}], "energy_above_that_mixture_meV_per_atom": -13}, "measured": ["Measured at an unlisted temperature: a = 3.532 Å and c = 14.555 Å (Journal of Materials Chemistry 12, 268, 2002; COD 7222161). The relaxed volume is 0.8% larger. In the measured cell, the relaxed fractional coordinates put every atom within 0.03 Å of its measured place.", "Measured: volume 13.10 Å³/atom (diffraction)."], "structure": {"cell": {"a": 3.547, "c": 14.549}, "sites": [["Cd", "3a", 0, 0, 0], ["C", "3b", 0, 0, 0.5], ["N", "6c", 0, 0, 0.4156]], "relaxed_in": "r²SCAN", "before_relaxation": {"source": "a measured one from the Crystallography Open Database", "space_group": "R-3m", "cell": {"a": 3.532, "c": 14.555}, "sites": [["Cd", "3a", 0, 0, 0], ["C", "3b", 0, 0, 0.5], ["N", "6c", 0, 0, 0.4175]]}}, "notes_on_the_results": {"notes": ["Through its 6 N, Cd shares edges with 6 Cd. That count leaves out C.", "Learned potentials relaxed some other structures of this formula and put them higher, and DFT didn't calculate them. The nearest is in space group I-42d, and is estimated to lie about 65 meV per atom higher.", "The relaxed crystal is itself among the listed phases, one from the Materials Project, and the Materials Project or the COD lists a sample in its space group.", "No moments survive from a start with parallel spins.", "The band gap is direct, at Γ. The valence bands are as high at the zone-boundary point k = (0, 0.5, 1), to within 0.01 eV. Here k is in the reciprocal axes of the conventional cell."]}, "run_times": {"relaxation_and_ground_state": ["r²SCAN single point, 2 runs (4 atoms): 4 s (864 k-points) and 5 s (196 k-points, spin-polarised) on 4 vCPUs.", "r²SCAN relaxation (4 atoms, 196 k-points, 5 steps): 5 s on 4 vCPUs (Intel Xeon 6975P-C).", "r²SCAN single point with band energies, 3 runs (4 atoms, 196 k-points): from 6 s (bands at 21 k-points) to 8 s (bands at 150 k-points) on 4 vCPUs (Intel Xeon), summing to 20 s.", "Together these used 2.3 vCPU-minutes."]}}